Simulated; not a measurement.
{"material": "amorphous Sb₃₃As₂₉S₃₈", "nominal_atomic_percent": {"As": 29.0, "S": 38.0, "Sb": 33.0}, "how_its_cells_were_made": "A learned potential (a NEP) cooled 6 melts of about 100 atoms (starting temperature 1200 K) at 0.7 K/ps, under 0.3 GPa, and another, PET-MAD, annealed them. VASP, in r²SCAN+rVV10 without spin, then relaxed each glass's atoms and volume at 0 K. The melts were cooled under a load, which was chosen to bring six trial glasses near their measured densities. So fast a quench leaves more disorder than a real glass has, and the composition may really crystallise or unmix.", "cell": "Number 5 of 6. One cell's values scatter about the glass's.", "atoms_in_the_cell": {"As": 29, "S": 38, "Sb": 33}, "structure": {"method": "A learned potential's quench, last relaxed in r²SCAN+rVV10 by our DFT code.", "cubic_cell_side_angstrom": 13.93, "positions_angstrom": {"As": [[9.59, 10.33, 0.87], [12.01, 10.66, 1.18], [8.52, 10.91, 3.03], [12.78, 8.67, 2.41], [11.26, 5.14, 7.71], [2.36, 2.92, 8.26], [7.59, 1.42, 5.23], [10.88, 2.41, 4.47], [9.24, 2.8, 6.42], [13.01, 5.72, 3.68], [4.45, 12.82, 6.61], [12.56, 0.85, 5.29], [5.5, 8.84, 5.85], [0.3, 3.44, 9.61], [0.73, 5.57, 1.8], [11.17, 3.7, 9.71], [1.19, 9.5, 2.4], [13.44, 7.29, 0.43], [4.5, 3.0, 5.6], [12.11, 1.61, 7.59], [2.45, 0.24, 5.95], [5.77, 2.26, 1.98], [4.42, 0.42, 2.88], [2.85, 1.86, 4.13], [9.77, 0.73, 7.64], [6.45, 3.29, 4.11], [1.53, 8.66, 0.09], [9.33, 0.69, 3.62], [6.09, 12.62, 4.74]], "S": [[3.64, 7.53, 9.01], [12.18, 9.69, 8.0], [5.34, 12.86, 11.51], [7.55, 1.44, 10.42], [2.7, 10.65, 10.96], [1.21, 2.44, 13.13], [6.65, 9.84, 2.25], [9.49, 1.92, 13.37], [9.42, 12.5, 11.94], [13.84, 1.62, 2.48], [3.89, 11.5, 0.54], [13.24, 13.9, 8.56], [11.4, 4.84, 11.69], [9.4, 5.31, 4.18], [13.82, 4.32, 5.22], [6.75, 9.54, 9.61], [6.99, 13.18, 0.79], [3.95, 3.5, 1.54], [12.72, 13.7, 13.73], [13.72, 6.89, 10.12], [7.11, 5.19, 1.42], [12.2, 12.02, 2.99], [6.09, 4.42, 12.4], [2.93, 5.37, 11.96], [4.32, 7.46, 2.67], [6.82, 6.06, 7.16], [9.44, 9.33, 4.41], [3.98, 2.14, 11.18], [3.67, 5.13, 5.46], [13.07, 10.58, 11.11], [5.52, 0.41, 7.95], [4.91, 8.25, 12.49], [8.23, 7.55, 12.39], [0.74, 9.3, 5.54], [1.82, 12.47, 4.58], [10.32, 6.7, 1.16], [1.54, 11.64, 8.07], [7.54, 11.8, 6.46]], "Sb": [[8.06, 9.41, 6.52], [11.6, 7.29, 11.23], [9.51, 13.11, 0.39], [6.82, 3.72, 7.94], [4.32, 4.15, 9.66], [2.7, 0.61, 9.64], [12.56, 8.15, 6.1], [0.99, 11.0, 12.7], [4.81, 5.57, 0.37], [0.19, 13.19, 1.83], [9.88, 7.08, 8.89], [13.83, 5.8, 7.4], [10.47, 13.08, 5.54], [12.93, 2.19, 0.26], [4.75, 10.43, 3.79], [5.78, 1.05, 12.83], [2.7, 7.96, 11.39], [2.06, 7.21, 3.51], [0.5, 9.65, 9.26], [0.59, 4.68, 11.99], [0.04, 1.03, 10.79], [0.02, 11.59, 6.18], [9.92, 0.93, 11.26], [4.56, 9.7, 8.42], [10.97, 4.46, 2.47], [3.32, 0.02, 0.42], [8.63, 4.68, 9.94], [5.77, 6.32, 4.83], [6.11, 11.23, 13.45], [8.42, 5.11, 13.03], [7.05, 13.15, 9.52], [8.43, 6.99, 2.66], [6.39, 7.31, 10.75]]}}, "density": {"method": "The volume that VASP's r²SCAN+rVV10 gave after the learned potential's quench.", "known_error": "It was about 4% under the measured density in 32 chalcogenide glasses and films.", "g_per_cm3": 4.55}, "thermal_conductivity": {"method": "Calculated by the harmonic theory of Allen and Feldman, in r²SCAN+rVV10 without spin, by our plane-wave PAW DFT code. That relaxed the cell's atoms again at its volume, to 0.003 eV/Å, and found its force constants by perturbation theory, at 300 eV and Γ. They were interpolated to 4×4×4 wavevectors, with the long-ranged forces of the Born charges. A mode's diffusivity sums its couplings to the others by the heat flux, and we gave that sum's delta function a Gaussian's standard deviation of 0.47 meV, which is four spacings of the lower half of the modes. The modes have Bose–Einstein statistics, and the structure is frozen at every temperature. Anharmonicity, the long free paths of sound waves, any electrons' heat and a film's interfaces are left out.", "known_error": "It usually reads low, and it failed its check on changes. For about 35 chalcogenide glasses and films at room temperature, it gave a median of about 0.75 of the measured value, and 0.6 to 1.15 for eight in ten. Most bulk selenides read about 0.7, as did Ge₂Sb₂Te₅, the best-measured film, while one laboratory's films and two Te-rich glasses mostly read high. It followed the changes among bulk Ge–Ga–Se glasses, but among like tellurides it did worse than assuming none. Other temperatures are unchecked, and many such glasses soften or crystallise below 600 K.", "at_300_k_w_per_m_k": 0.176, "along_x_y_and_z_at_300_k_w_per_m_k": [0.17, 0.164, 0.192], "by_temperature_w_per_m_k": {"100 K": 0.149, "150 K": 0.163, "200 K": 0.17, "250 K": 0.174, "300 K": 0.176, "400 K": 0.178, "500 K": 0.179, "600 K": 0.179}}, "dielectric_response": {"method": "Perturbation theory in r²SCAN+rVV10 by our DFT code, on one shifted k-point, with the ions' part from the harmonic modes at Γ. One soft mode can dominate that part in a cell.", "known_error": "These weren't checked against measurements, and defect levels in a quenched cell's gap can inflate them. In 99 chalcogenide cells the electronic constant was a median 6% above that of a method in VASP, and the static one 9%. In this cell, the program warned that the k-points may be too few for this response.", "electronic_dielectric_constant": 11.9, "static_dielectric_constant": 26.1, "mean_born_charges_e": {"As": 0.09, "S": -2.42, "Sb": 2.7}}, "run_times": ["r²SCAN+rVV10 relaxation, perturbation theory with a field and Allen–Feldman sums in our DFT code (100 atoms): 835 s on 16 vCPUs (AMD EPYC)."]}